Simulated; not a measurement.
{"reaction": "Te(OtBu)2 + H2O → Te(OH)(OtBu) + tBuOH", "what": "Exchange of OtBu in bis(tert-butoxo)tellurium with H2O, in the gas", "ligands": {"OtBu": "tert-butoxo", "OH": "hydroxo"}, "about": "Each species is calculated as one uncharged molecule in vacuum, in its lowest form found, whatever its form in a real solid, liquid or vapour. Molecules are chosen to fill series, and some have never been made.", "series": ["Exchange of OtBu in M(OtBu)2 with H2O, in the gas", "Exchange of X in TeX2 with H2O, in the gas"], "method": {"program": "The DFT code, in Gaussian basis sets, with all electrons and scalar relativity (X2C).", "structures": "Shapes, conformers and spins were searched with the learned potential OrbMol-v2. The lowest few of each spin were then relaxed in PBE0-D3(BJ), which also gave the harmonic vibrations. That used x2c-TZVPPall on C and H, and the energies' basis on other atoms.", "energies": "Single points on those structures, each with a search for lower electronic states, in x2c-TZVPPall (quadruple zeta from K on) with added diffuse functions, and with no counterpoise correction. Open shells are unrestricted, and so is a singlet where that lowers it. Each species has the spin that is lowest in ωB97M-V, which is the main method. ωB97M(2) is a double hybrid.", "CCSD(T)": "On restricted Hartree–Fock orbitals, in x2c-TZVPPall, plus MP2's change on going to x2c-QZVPPall with added diffuse functions. Hf to Hg instead have cc-pwCVTZ-PP and cc-pwCVQZ-PP, with core potentials. The valence is correlated, with any shells just under it, and the rest is frozen. It isn't extrapolated to a complete basis.", "thermal_terms": "An ideal gas at 1 bar, of rigid rotors with PBE0-D3(BJ)'s unscaled harmonic vibrations. The entropy of modes under about 100 cm⁻¹ is damped by Grimme's formula. Only one conformer counts, so entropies and free energies of floppy molecules are rough. All the methods share these terms, and the spin–orbit shift.", "charges_and_bond_orders": "Intrinsic charges and spin populations come from the DFT code's own form of intrinsic atomic orbitals, and bond orders are Wiberg–Mayer indices in similar orbitals.", "spin_orbit_coupling": "Its shift is that of self-consistent two-component PBE0, in a triple-zeta basis with spin–orbit core potentials on heavy atoms. A light degenerate radical has its first-order lowering instead, and a free F, Cl or Br atom has its hydride's shift plus that lowering (an atom's from the DFT code's built-in PBE atom)."}, "check_against_measurements": "This reaction counts as unchecked, as the check had too few cases like it. On 30 measured exchange enthalpies (nearly all the mean, per ligand, of replacing all of a centre's halides, methyls or hydrides with HF or water), ωB97M-V is off by a mean of 5 kJ/mol (11%), and passes the marks that were set beforehand.", "check_of_the_search": "Of 139 random reactions that were searched again, with 2.5 times the effort and other random starts, 0 of 263 species and 2 of 32 saddles came out over 4 kJ/mol lower. The largest fall in a barrier was 41 kJ/mol (13%). The reaction enthalpies moved by a mean of 0.1 kJ/mol (0.04%). That leaves out 1 whose repeat hadn't ended.", "products_less_reactants": {"enthalpy_at_298_K_kJ_per_mol": {"ωB97M-V": 10.7, "PBE0-D3(BJ)": 10.7, "r²SCAN-D4": 10.0, "ωB97M(2)": 13.7, "CCSD(T)": 16.3}, "agreement": "The 5 values agree on its sign. They span 6 kJ/mol, or 59% of ωB97M-V's.", "its_parts_kJ_per_mol": {"ωB97M-V electronic energy": 8.5, "spin–orbit shift": -0.1, "PBE0-D3(BJ) zero-point energy": 6.4, "heating to 298 K": -4.2}, "PBE0-D3(BJ)_entropy_at_298_K_J_per_mol_K": 41, "ωB97M-V_Gibbs_energy_at_1_bar_kJ_per_mol": {"298 K": -2, "500 K": -12, "700 K": -22}, "D3(BJ)_dispersion's_part_of_PBE0's_value_kJ_per_mol": 12.1}, "barrier": {"path": "One step, in the reactant's spin, in which one molecule of the co-reactant binds to the centre, and passes a hydrogen to the leaving ligand's donor atom. No other mechanism was searched, and one may be faster. Any complex of the two reactants isn't calculated here. Where a Lewis acid meets a base such as NH3 or H2O, the barrier from their complex can be higher by 100 kJ/mol or more.", "search": "It's the lowest found in 40 tries with the learned potential OrbMol-v2, refined in ωB97M-V. Only the potential's own saddle, which lies close by, was followed downhill to both sides. ", "check_against_measurements": "This kind of step is unchecked, as the check had no such case. A check on 9 measured activation energies (of β-hydride elimination from alkyls of B, Al and Ga, and of the decay of SiH4, Si2H6 and GeH4) missed its marks, as only 5 gave a saddle in PBE0. With ωB97M-V added for such saddles, 9 of the same cases give one, and ωB97M-V is off by a mean of 10 kJ/mol (6.3%), and most on Si2H6, whose saddle lies under its products. Its changes between like molecules are 83% off, and too few are clear for a verdict.", "notes": ["PBE0-D3(BJ) gave no saddle here that could be followed down to both sides, so for this barrier the structures and vibrations of the saddle and the reactants are ωB97M-V's."], "from_the_separate_reactants_to_the_saddle_without_tunnelling": {"enthalpy_at_298_K_kJ_per_mol": {"ωB97M-V": 58.7, "PBE0-D3(BJ)": 52.2, "r²SCAN-D4": 44.7, "ωB97M(2)": 62.6, "CCSD(T)": 64.0}, "agreement": "The 5 values agree on its sign. They span 19 kJ/mol, or 33% of ωB97M-V's.", "its_parts_kJ_per_mol": {"ωB97M-V electronic energy": 62.1, "spin–orbit shift": -1.3, "ωB97M-V zero-point energy": 3.8, "heating to 298 K": -5.8}, "ωB97M-V_entropy_at_298_K_J_per_mol_K": -153, "ωB97M-V_Gibbs_energy_at_1_bar_kJ_per_mol": {"298 K": 104, "500 K": 136, "700 K": 167}, "D3(BJ)_dispersion's_part_of_PBE0's_value_kJ_per_mol": -10.1}, "saddle_in_ωB97M-V_with_PBE0's_charges_and_orders": {"imaginary_wavenumber_cm⁻¹": 325, "breaking": [{"bond": "O–H", "length_Å": 1.403, "order": 0.28}, {"bond": "Te–O", "length_Å": 2.152, "order": 0.49}], "forming": [{"bond": "O–H", "length_Å": 1.071, "order": 0.55}, {"bond": "Te–O", "length_Å": 2.264, "order": 0.41}], "moving_hydrogen's_intrinsic_charge_e": 0.37, "centre's_intrinsic_charge_e": 0.85, "atoms_Å": "Te 0.000 0.000 0.000; C 1.573 -2.717 2.906; C 1.470 -1.332 2.278; C 0.883 -0.344 3.280; C 2.842 -0.862 1.809; O 0.603 -1.507 1.143; H 2.240 -2.702 3.769; H 1.958 -3.429 2.177; H 0.589 -3.056 3.232; H 0.784 0.648 2.838; H -0.102 -0.671 3.610; H 1.533 -0.263 4.151; H 3.537 -0.800 2.647; H 2.776 0.127 1.353; H 3.245 -1.560 1.075; C -3.946 -0.103 2.026; C -2.817 -0.854 1.336; C -3.205 -1.244 -0.081; C -2.378 -2.058 2.147; O -1.701 0.109 1.313; H -4.810 -0.757 2.138; H -4.248 0.765 1.439; H -3.631 0.231 3.014; H -4.108 -1.854 -0.050; H -2.417 -1.825 -0.558; H -3.402 -0.361 -0.689; H -3.199 -2.774 2.194; H -1.513 -2.535 1.692; H -2.121 -1.763 3.164; O -1.531 1.599 -0.474; H -1.949 0.951 0.698; H -1.165 2.473 -0.322"}}, "rates": {"method": "Transition-state theory for this one path, with no tunnelling or recrossing, for a free precursor molecule in 100 Pa of the co-reactant. It's capped where the step or its reverse would outrun the collisions of hard spheres 5 Å across. Where the two bind by over about 90 kJ/mol, most of the precursor can be held as their complex, and reacts more slowly than this. It's the forward rate alone, in the high-pressure limit, so a small molecule at a reactor's pressure can be far slower, and a surface far faster. The rates aren't checked against measurements, and an error of 10 kJ/mol changes one 8-fold at 300 °C. The methods share their entropies, whose error can be tenfold too, and isn't in the spread.", "200 °C": {"log10_of_the_rate_per_s": {"ωB97M-V": -4.5, "PBE0-D3(BJ)": -3.8, "r²SCAN-D4": -3.0, "ωB97M(2)": -4.9, "CCSD(T)": -5.1}, "spread_across_methods_in_powers_of_ten": 2.1, "in_ωB97M-V": {"set_by": "the saddle", "ΔH_kJ_per_mol": 58, "log10_of_the_prefactor_of_exp(−ΔH/RT)_per_s": 1.9}}, "300 °C": {"log10_of_the_rate_per_s": {"ωB97M-V": -3.3, "PBE0-D3(BJ)": -2.7, "r²SCAN-D4": -2.0, "ωB97M(2)": -3.7, "CCSD(T)": -3.8}, "spread_across_methods_in_powers_of_ten": 1.8, "in_ωB97M-V": {"set_by": "the saddle", "ΔH_kJ_per_mol": 59, "log10_of_the_prefactor_of_exp(−ΔH/RT)_per_s": 2.0}}, "400 °C": {"log10_of_the_rate_per_s": {"ωB97M-V": -2.5, "PBE0-D3(BJ)": -2.0, "r²SCAN-D4": -1.4, "ωB97M(2)": -2.8, "CCSD(T)": -2.9}, "spread_across_methods_in_powers_of_ten": 1.5, "in_ωB97M-V": {"set_by": "the saddle", "ΔH_kJ_per_mol": 59, "log10_of_the_prefactor_of_exp(−ΔH/RT)_per_s": 2.1}}}, "species": [{"species": "Te(OtBu)2", "name": "bis(tert-butoxo)tellurium", "formula": "C8H18O2Te", "spin": "singlet", "starts_relaxed": {"by the learned potential": 32, "by DFT, until clearly higher": 1}, "in_PBE0-D3(BJ)": {"bonds_to_the_centre": [{"ligand": "OtBu", "count": 2, "distances_Å": {"Te–O": 1.945}, "bond_order": 0.82, "relaxed_force_constant_N_per_m": 317, "ligand's_intrinsic_charge_e": -0.41}], "angles_degrees": {"O–Te–O": [99]}, "centre's_charge_e": {"intrinsic": 0.82, "Bader": 1.11}, "dipole_moment_D": 0.25, "highest_filled_level_eV": -5.79, "orbital_gap_eV": 4.68, "zero_point_energy_kJ_per_mol": 659.0, "entropy_at_298_K_J_per_mol_K": 501, "strongest_harmonic_infrared_bands_[cm⁻¹,km/mol]": [[911, 141], [1201, 186], [1389, 101], [3124, 72], [3140, 138]], "atoms_Å": "Te 0.000 0.000 0.000; C 0.269 1.263 3.109; C 1.112 0.048 2.759; C 2.498 0.464 2.297; C 1.202 -0.902 3.941; O 0.468 -0.741 1.736; H 0.734 1.823 3.923; H -0.731 0.958 3.420; H 0.170 1.930 2.250; H 3.089 -0.415 2.033; H 2.432 1.119 1.426; H 3.020 1.007 3.087; H 1.686 -0.412 4.788; H 1.778 -1.788 3.672; H 0.204 -1.219 4.246; C -3.987 0.998 0.948; C -2.940 0.015 0.450; C -3.259 -0.436 -0.965; C -2.832 -1.174 1.388; O -1.719 0.785 0.460; H -4.970 0.526 0.978; H -4.035 1.866 0.290; H -3.734 1.341 1.952; H -4.213 -0.965 -0.996; H -2.487 -1.115 -1.335; H -3.319 0.426 -1.633; H -3.778 -1.718 1.420; H -2.054 -1.865 1.054; H -2.583 -0.845 2.397"}}, {"species": "H2O", "name": "water", "formula": "H2O", "smiles": "O", "spin": "singlet"}, {"species": "Te(OH)(OtBu)", "name": "(tert-butoxo)(hydroxo)tellurium", "formula": "C4H10O2Te", "spin": "singlet", "starts_relaxed": {"by the learned potential": 32, "by DFT, until clearly higher": 2}, "in_PBE0-D3(BJ)": {"bonds_to_the_centre": [{"ligand": "OH", "count": 1, "distances_Å": {"Te–O": 1.955}, "bond_order": 0.82, "relaxed_force_constant_N_per_m": 326, "ligand's_intrinsic_charge_e": -0.43}, {"ligand": "OtBu", "count": 1, "distances_Å": {"Te–O": 1.939}, "bond_order": 0.83, "relaxed_force_constant_N_per_m": 330, "ligand's_intrinsic_charge_e": -0.41}], "angles_degrees": {"O–Te–O": [98]}, "centre's_charge_e": {"intrinsic": 0.83, "Bader": 1.11}, "dipole_moment_D": 0.67, "highest_filled_level_eV": -5.98, "orbital_gap_eV": 4.61, "zero_point_energy_kJ_per_mol": 365.9, "entropy_at_298_K_J_per_mol_K": 407, "strongest_harmonic_infrared_bands_[cm⁻¹,km/mol]": [[409, 75], [619, 89], [914, 74], [1205, 100], [3877, 102]], "atoms_Å": "Te 0.000 0.000 0.000; O -0.845 -1.702 -0.458; H -1.673 -1.773 0.023; C -0.425 0.030 -3.329; C -0.534 1.352 -2.591; C -1.631 2.216 -3.191; C 0.793 2.091 -2.595; O -0.973 1.141 -1.230; H 0.345 -0.603 -2.883; H -1.373 -0.508 -3.293; H -0.157 0.201 -4.374; H -2.586 1.690 -3.157; H -1.401 2.455 -4.230; H -1.729 3.147 -2.631; H 0.706 3.031 -2.048; H 1.107 2.312 -3.616; H 1.573 1.482 -2.129"}}, {"species": "tBuOH", "name": "tert-butanol", "formula": "C4H10O", "smiles": "CC(C)(C)O", "spin": "singlet"}], "run_times": ["search over shapes, conformers and spins, with the learned potential OrbMol-v2, 4 runs (3 to 29 atoms): 13 to 187 s each on 4 vCPUs (AMD EPYC).", "PBE0-D3(BJ) relaxations and vibrations, in the DFT code (29 atoms): 293 s on 16 vCPUs (AMD EPYC).", "single points in four functionals, with PBE0's charges and bond orders, in the DFT code, 3 runs (29 to 32 atoms): 261 to 391 s each on 16 vCPUs (AMD EPYC).", "PBE0-D3(BJ) relaxations and vibrations, in the DFT code, 2 runs (3 to 15 atoms): 7 to 30 s each on 4 vCPUs (AMD EPYC).", "single points in four functionals, with PBE0's charges and bond orders, in the DFT code, 3 runs (3 to 15 atoms): 9 to 38 s each on 4 vCPUs (AMD EPYC).", "PBE0-D3(BJ) relaxations and vibrations, in the DFT code (17 atoms): 224 s on 8 vCPUs (AMD EPYC).", "single points in four functionals, with PBE0's charges and bond orders, in the DFT code (17 atoms): 159 s on 8 vCPUs (AMD EPYC).", "PBE0 single points without and with spin–orbit coupling, in the DFT code, 2 runs (29 atoms): 41 to 49 s each on 8 vCPUs (AMD EPYC, Intel Xeon).", "CCSD(T) in a triple-zeta basis, and MP2 in a quadruple-zeta one, in the DFT code, 3 runs (29 to 32 atoms): 45 to 54 s each on one H200.", "PBE0 single points without and with spin–orbit coupling, in the DFT code, 4 runs (3 to 17 atoms): 3 to 22 s each on 4 vCPUs (AMD EPYC).", "CCSD(T) in a triple-zeta basis, and MP2 in a quadruple-zeta one, in the DFT code, 2 runs (3 atoms): 3 to 4 s each on 4 vCPUs (AMD EPYC).", "CCSD(T) in a triple-zeta basis, and MP2 in a quadruple-zeta one, in the DFT code, 2 runs (15 to 17 atoms): 28 to 218 s each on 16 vCPUs (AMD EPYC).", "search for the saddle point, with the learned potential OrbMol-v2 (32 atoms): 1,634 s on 4 vCPUs (AMD EPYC).", "PBE0-D3(BJ) saddle search and vibrations, in the DFT code (32 atoms): 401 s on 16 vCPUs (AMD EPYC).", "ωB97M-V saddle search, relaxations and vibrations, in the DFT code (32 atoms): 398 s on 32 vCPUs (AMD EPYC).", "PBE0 single points without and with spin–orbit coupling, in the DFT code (32 atoms): 40 s on 16 vCPUs (AMD EPYC)."]}